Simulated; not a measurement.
{"formula": "Li4MnCr3(PO4)4", "space_group": "Pm", "property": "orbital make-up of the electronic states", "method": {"name": "r²SCAN+U (U = 1.7 eV on Mn and 1 eV on Cr), with Löwdin's projections of the states", "program": "our DFT code", "known_error": "In our tests on eleven compounds of Cr to Ni, VASP's U, which acts on other orbitals than our DFT code's, gave the d states 1 to 9 points more of the valence edge, in one made the lowest empty state another band's, and moved the d states' centre up by up to 0.4 eV and the anion's p down by up to 0.6 in the five where those were compared, while another choice of orbitals often changes a share by 10 to 60% of itself."}, "notes": ["Our DFT code projects the states on free atoms' orbitals, made orthogonal by Löwdin's method, and our own script averages over energy, so counts and shares are approximate.", "A shell's centre is the mean energy of the middle 80% of its filled states, over all its element's atoms, and its marks are the means around their 10% and 90% points. Its count includes its share of the bonds, so a formally empty shell has one too.", "What a shell has below the lowest energy that is counted, as in the 2s bands of N, O and F, is left out, so its count can be short.", "Energies are from the valence-band top, and states are counted down to −12 eV. A shell may have gaps between its marks, so its centre is a mean and needn't be a level. Weight in a distant band can pull a mark far out, and the centre too.", "The U lowers the filled states of the shell that it acts on and raises the empty ones, so these figures depend on its size.", "The shares of the highest filled and the lowest empty state are means over any states that are degenerate with them. Those within 0.3 eV can differ, since a flatter band nearby can outweigh that state.", "The rest of the states lies in shells that aren't named, such as most elements' outer s, or in no orbital, as between the atoms. Most metals' empty p shells aren't projected on, so their neighbours' counts and shares take in part of that weight.", "The remaining notes are on the crystal's structure and ground state.", "In our tests on oxides, the gap in r²SCAN with a U missed measured ones by 0.5 eV on average, and was about as often too wide as too narrow.", "r²SCAN+U can choose the wrong magnetic order, or give one to a crystal that really has none."], "caution": "The crystal's structure or ground state is in some doubt; see the notes after the results.", "values": {"filled_shells": {"Mn 3d": {"electrons_per_atom": 5.2, "centre_eV": -3.84, "lower_mark_eV": -6.6, "upper_mark_eV": -2.0}, "Cr 3d": {"electrons_per_atom": 4.4, "centre_eV": -1.85, "lower_mark_eV": -6.2, "upper_mark_eV": -0.3}, "P 3p": {"electrons_per_atom": 1.1, "centre_eV": -8.15, "lower_mark_eV": -8.8, "upper_mark_eV": -6.0}, "O 2p": {"electrons_per_atom": 5.1, "centre_eV": -5.88, "lower_mark_eV": -9.0, "upper_mark_eV": -3.7}}, "shares_within_0.3_eV_of_the_valence_band_top_percent": {"Cr 3d": 78, "O 2p": 16, "P 3p": 1, "the rest": 5}, "shares_within_0.3_eV_of_the_conduction_band_bottom_percent": {"Cr 3d": 77, "O 2p": 9, "P 3p": 3, "Mn 3d": 1, "the rest": 11}, "shares_of_the_highest_filled_state_percent": {"Cr 3d": 76, "O 2p": 19, "the rest": 4}, "shares_of_the_lowest_empty_state_percent": {"Cr 3d": 78, "O 2p": 6, "P 3p": 4, "the rest": 11}, "other_spins_edge_below_the_valence_band_top_eV": 0.02, "other_spins_edge_above_the_conduction_band_bottom_eV": 0.27, "top_and_bottom_have_opposite_spins": false}, "structure": {"cell": {"a": 4.716, "b": 6.249, "c": 10.14, "beta": 90.75}, "sites": [["Li", "2c", 0, 0.2467, 0], ["Li", "2c", 0.49, 0.2472, 0.5077], ["Mn", "1a", 0.4593, 0, 0.2205], ["Cr", "1a", 0.0524, 0, 0.7177], ["Cr", "1b", 0.5529, 0.5, 0.789], ["Cr", "1b", 0.9365, 0.5, 0.2886], ["P", "1a", 0.5869, 0, 0.9067], ["P", "1a", 0.9108, 0, 0.4135], ["P", "1b", 0.0754, 0.5, 0.5974], ["P", "1b", 0.4073, 0.5, 0.0961], ["O", "1a", 0.2344, 0, 0.4112], ["O", "1a", 0.2606, 0, 0.901], ["O", "1a", 0.7081, 0, 0.0488], ["O", "1a", 0.795, 0, 0.5558], ["O", "1b", 0.1812, 0.5, 0.4532], ["O", "1b", 0.3025, 0.5, 0.9507], ["O", "1b", 0.7327, 0.5, 0.1063], ["O", "1b", 0.7498, 0.5, 0.6048], ["O", "2c", 0.2102, 0.3022, 0.6641], ["O", "2c", 0.2743, 0.3005, 0.1613], ["O", "2c", 0.7144, 0.1981, 0.8383], ["O", "2c", 0.7758, 0.1958, 0.3429]], "relaxed_in": "r²SCAN+U (U = 1.7 eV on Mn and 1 eV on Cr)", "starting_structure": "a calculated one from the Materials Project"}, "ground_state": {"method": "r²SCAN+U", "program": "our DFT code", "energy_above_hull_meV_per_atom": 35, "magnetic_order": "ferrimagnetic", "kind_of_order_is_decided_in_this_method": false}, "notes_on_the_results": {"notes": ["The remaining notes are on the crystal's structure and ground state.", "The magnetic order is undecided, since the lowest states are too close to rank with confidence.", "The gap depends on the order: in r²SCAN+U and on the same k-points, another state, with opposed spins and no net moment, has a gap that is 0.14 eV wider.", "The electrons with a U may settle in several states, and this is the lowest that a search found in this cell."]}, "run_times": {"this_property": ["Our DFT code, r²SCAN+U single point with density of states (28 atoms, 72 k-points, 648-point k-mesh for the density of states, spin-polarised): 2.1 min on 16 vCPUs (AMD EPYC)."]}}